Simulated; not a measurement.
{"formula": "Hg2IrF6", "space_group": "P4_2/mnm", "property": "a calculation that gave no result", "of": {"calculation": "magnetocrystalline anisotropy", "settings": {"functional": "r2SCAN", "self-consistent": true}}, "method": {"name": "magnetocrystalline anisotropy, for the crystal as relaxed in r²SCAN+rVV10", "program": "dft"}, "notes": ["The remaining notes are on the crystal's structure and ground state.", "Without a U, the gap in r²SCAN+rVV10 of a compound with moments on an open d shell can be several times too narrow.", "The magnetic orders were compared without spin–orbit coupling, which is strong on Ir, and can change which is lowest.", "r²SCAN+rVV10 can choose the wrong magnetic order, or give one to a crystal that really has none."], "caution": "The crystal's structure or ground state is in some doubt; see the notes after the results.", "structure": {"cell": {"a": 6.093, "c": 9.493}, "sites": [["Hg", "4e", 0, 0, 0.3658], ["Ir", "2a", 0, 0, 0], ["F", "4f", 0.221, 0.221, 0], ["F", "8j", 0.3518, 0.3518, 0.344]], "relaxed_in": "r²SCAN+rVV10", "starting_structure": "a calculated one from the Alexandria database"}, "ground_state": {"method": "r²SCAN+rVV10", "program": "dft", "energy_above_hull_meV_per_atom": 82, "magnetic_order": "ferromagnetic", "kind_of_order_is_decided_in_this_method": false}, "notes_on_the_results": {"notes": ["The anisotropy is not settled, since with spin–orbit coupling the moments end in another state. The finest k-mesh has 75 points, with a smearing of 0.05 eV.", "The remaining notes are on the crystal's structure and ground state.", "The magnetic order is undecided, since the lowest states are too close to rank with confidence."]}, "run_times": {"this_calculation": ["r²SCAN single point with force-theorem magnetic anisotropy, stopped by an error (18 atoms, 75 k-points, spin-polarised): 22 s on 16 vCPUs (AMD EPYC).", "r²SCAN single point (18 atoms, 75 k-points, spin-polarised): 19 s on 4 vCPUs (AMD EPYC).", "pymatgen, Ewald sums of magnetic dipoles: 1 s on 4 vCPUs (AMD EPYC).", "r²SCAN+SOC single point, 4 runs (18 atoms, 75 k-points): 54 s to 4.7 min each on 16 vCPUs, summing to 8.8 min.", "Together these used 2.5 vCPU-hours."]}}